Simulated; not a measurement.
{"series": "A molecule breaks one of a surface atom's bonds (the proton's relay: none; the surface: Si(111), with one F on each top Si atom; the site: 1; the bond: to *Si (a back bond); the atom's end groups: F; the atom's bonds to the solid: 3)", "what_changes": "the etchant", "about": "These values are gathered from the members' own records, and the series may have further members that aren't given here. A pair of members is compared in the methods that have both. The methods disagree on it if two put it in opposite orders, each by more than any stated margin, and it's otherwise too close to tell if one is within that margin. Signs are counted likewise. A percentage is null where the mean size is within the margin. Agreement between methods doesn't show that they're right.", "quantities": [{"quantity": "the barrier from the lowest earlier minimum on the surface to the saddle, in eV", "methods_and_checks": ["Plane-wave PAW DFT on slabs in VASP 6.6.1, with no zero-point terms. A learned potential proposed the structures, r²SCAN+rVV10 converged them, and any other method is a single point on those. Where 17 saddles from the same search were set against experiments, mostly for small molecules on silicon and metals, r²SCAN+rVV10's energy from the gas was off by 0.38 eV on average (70% of their mean size), and too low in 16. Against seven measured activation energies of eliminations from silanes, halodisilanes and germanes in the gas, r²SCAN+rVV10 with zero-point terms was off by 0.18 eV on average (8%), and missed our mark on the changes between like reactions (0.28 eV off, or about 100% of their mean size). On those molecules ωB97M-V (7%) and CCSD(T) (5%) met our marks. The highest step of one atom's removal didn't predict the measured activation energies of eight whole etches of Si and SiO₂, and missed our mark. Three of those, all by halogens or their atoms, had a stage for which no path to a stable product was found, and the other five were off by 0.8 eV on average (about 80%). These checks, and any counts of repeated searches, are from calculations in our DFT code, another code. The quickest 26 of 28 steps that were searched afresh in both codes had the same sort of outcome, though in one a search found only a part of the path. Their r²SCAN+rVV10 barriers and other energies differed by a mean 0.018 eV (under 2%), and by at most 0.05 eV but for two reaction energies (0.13 and 0.28 eV), whose searches probably found different products. The other 2 weren't compared. RPBE has no dispersion term, so can put a state that dispersion binds, as it does a large adsorbed molecule, far too high. The methods' agreement is therefore also counted without it. A value “on a cluster” is a hybrid's on the slab, corrected to the named method on a cluster that is cut from it, and so isn't independent of that hybrid's."], "members": [{"member": "HCl", "note": "Its own record lists a doubt.", "r²SCAN+rVV10": 1.76, "CCSD(T) on a cluster": 2.22, "HSE06-D3(BJ)": 1.93, "rev-vdW-DF2": 1.68, "RPBE": 2.13, "ωB97M-V on a cluster": 2.11}, {"member": "H₂O", "note": "Its own record lists a doubt.", "r²SCAN+rVV10": 1.42, "CCSD(T) on a cluster": 1.69, "HSE06-D3(BJ)": 1.52, "rev-vdW-DF2": 1.41, "RPBE": 1.53, "ωB97M-V on a cluster": 1.59}], "agreement": {"margin": 0.03, "all methods but CCSD(T) on a cluster and RPBE and ωB97M-V on a cluster": {"on_each_member's_sign": {"agree": 2, "disagree": 0}, "on_each_pair's_order": {"agree": 1, "disagree": 0}}, "all methods": {"on_each_member's_sign": {"agree": 2, "disagree": 0}, "on_each_pair's_order": {"agree": 1, "disagree": 0}}, "HSE06-D3(BJ) against r²SCAN+rVV10": {"on_each_member's_sign": {"agree": 2, "disagree": 0}, "on_each_pair's_order": {"agree": 1, "disagree": 0}, "mean_difference": 0.135, "mean_absolute_difference_as_percent_of_the_mean_size": 8.5, "mean_absolute_difference_in_changes_between_members_as_percent_of_their_mean_size": 20.6}, "rev-vdW-DF2 against r²SCAN+rVV10": {"on_each_member's_sign": {"agree": 2, "disagree": 0}, "on_each_pair's_order": {"agree": 1, "disagree": 0}, "mean_difference": -0.045, "mean_absolute_difference_as_percent_of_the_mean_size": 2.8, "mean_absolute_difference_in_changes_between_members_as_percent_of_their_mean_size": 20.6}, "CCSD(T) on a cluster against r²SCAN+rVV10": {"on_each_member's_sign": {"agree": 2, "disagree": 0}, "on_each_pair's_order": {"agree": 1, "disagree": 0}, "mean_difference": 0.365, "mean_absolute_difference_as_percent_of_the_mean_size": 23.0, "mean_absolute_difference_in_changes_between_members_as_percent_of_their_mean_size": 55.9}, "RPBE against r²SCAN+rVV10": {"on_each_member's_sign": {"agree": 2, "disagree": 0}, "on_each_pair's_order": {"agree": 1, "disagree": 0}, "mean_difference": 0.24, "mean_absolute_difference_as_percent_of_the_mean_size": 15.1, "mean_absolute_difference_in_changes_between_members_as_percent_of_their_mean_size": 76.5}, "ωB97M-V on a cluster against r²SCAN+rVV10": {"on_each_member's_sign": {"agree": 2, "disagree": 0}, "on_each_pair's_order": {"agree": 1, "disagree": 0}, "mean_difference": 0.26, "mean_absolute_difference_as_percent_of_the_mean_size": 16.4, "mean_absolute_difference_in_changes_between_members_as_percent_of_their_mean_size": 52.9}}}, {"quantity": "the largest rise on the whole way from the reactants to the products, any desorption included, in eV", "methods_and_checks": ["Plane-wave PAW DFT on slabs in VASP 6.6.1, with no zero-point terms. A learned potential proposed the structures, r²SCAN+rVV10 converged them, and any other method is a single point on those. Where 17 saddles from the same search were set against experiments, mostly for small molecules on silicon and metals, r²SCAN+rVV10's energy from the gas was off by 0.38 eV on average (70% of their mean size), and too low in 16. Against seven measured activation energies of eliminations from silanes, halodisilanes and germanes in the gas, r²SCAN+rVV10 with zero-point terms was off by 0.18 eV on average (8%), and missed our mark on the changes between like reactions (0.28 eV off, or about 100% of their mean size). On those molecules ωB97M-V (7%) and CCSD(T) (5%) met our marks. The highest step of one atom's removal didn't predict the measured activation energies of eight whole etches of Si and SiO₂, and missed our mark. Three of those, all by halogens or their atoms, had a stage for which no path to a stable product was found, and the other five were off by 0.8 eV on average (about 80%). These checks, and any counts of repeated searches, are from calculations in our DFT code, another code. The quickest 26 of 28 steps that were searched afresh in both codes had the same sort of outcome, though in one a search found only a part of the path. Their r²SCAN+rVV10 barriers and other energies differed by a mean 0.018 eV (under 2%), and by at most 0.05 eV but for two reaction energies (0.13 and 0.28 eV), whose searches probably found different products. The other 2 weren't compared. RPBE has no dispersion term, so can put a state that dispersion binds, as it does a large adsorbed molecule, far too high. The methods' agreement is therefore also counted without it. A value “on a cluster” is a hybrid's on the slab, corrected to the named method on a cluster that is cut from it, and so isn't independent of that hybrid's."], "members": [{"member": "HCl", "note": "Its own record lists a doubt.", "r²SCAN+rVV10": 1.76, "CCSD(T) on a cluster": 2.22, "HSE06-D3(BJ)": 1.93, "rev-vdW-DF2": 1.68, "RPBE": 2.22, "ωB97M-V on a cluster": 2.11}, {"member": "H₂O", "note": "Its own record lists a doubt.", "r²SCAN+rVV10": 1.42, "CCSD(T) on a cluster": 1.69, "HSE06-D3(BJ)": 1.52, "rev-vdW-DF2": 1.41, "RPBE": 1.8, "ωB97M-V on a cluster": 1.59}], "agreement": {"margin": 0.03, "all methods but CCSD(T) on a cluster and RPBE and ωB97M-V on a cluster": {"on_each_member's_sign": {"agree": 2, "disagree": 0}, "on_each_pair's_order": {"agree": 1, "disagree": 0}}, "all methods": {"on_each_member's_sign": {"agree": 2, "disagree": 0}, "on_each_pair's_order": {"agree": 1, "disagree": 0}}, "HSE06-D3(BJ) against r²SCAN+rVV10": {"on_each_member's_sign": {"agree": 2, "disagree": 0}, "on_each_pair's_order": {"agree": 1, "disagree": 0}, "mean_difference": 0.135, "mean_absolute_difference_as_percent_of_the_mean_size": 8.5, "mean_absolute_difference_in_changes_between_members_as_percent_of_their_mean_size": 20.6}, "rev-vdW-DF2 against r²SCAN+rVV10": {"on_each_member's_sign": {"agree": 2, "disagree": 0}, "on_each_pair's_order": {"agree": 1, "disagree": 0}, "mean_difference": -0.045, "mean_absolute_difference_as_percent_of_the_mean_size": 2.8, "mean_absolute_difference_in_changes_between_members_as_percent_of_their_mean_size": 20.6}, "CCSD(T) on a cluster against r²SCAN+rVV10": {"on_each_member's_sign": {"agree": 2, "disagree": 0}, "on_each_pair's_order": {"agree": 1, "disagree": 0}, "mean_difference": 0.365, "mean_absolute_difference_as_percent_of_the_mean_size": 23.0, "mean_absolute_difference_in_changes_between_members_as_percent_of_their_mean_size": 55.9}, "RPBE against r²SCAN+rVV10": {"on_each_member's_sign": {"agree": 2, "disagree": 0}, "on_each_pair's_order": {"agree": 1, "disagree": 0}, "mean_difference": 0.42, "mean_absolute_difference_as_percent_of_the_mean_size": 26.4, "mean_absolute_difference_in_changes_between_members_as_percent_of_their_mean_size": 23.5}, "ωB97M-V on a cluster against r²SCAN+rVV10": {"on_each_member's_sign": {"agree": 2, "disagree": 0}, "on_each_pair's_order": {"agree": 1, "disagree": 0}, "mean_difference": 0.26, "mean_absolute_difference_as_percent_of_the_mean_size": 16.4, "mean_absolute_difference_in_changes_between_members_as_percent_of_their_mean_size": 52.9}}}, {"quantity": "the saddle's energy from the gas, in eV", "methods_and_checks": ["Plane-wave PAW DFT on slabs in VASP 6.6.1, with no zero-point terms. A learned potential proposed the structures, r²SCAN+rVV10 converged them, and any other method is a single point on those. Where 17 saddles from the same search were set against experiments, mostly for small molecules on silicon and metals, r²SCAN+rVV10's energy from the gas was off by 0.38 eV on average (70% of their mean size), and too low in 16. Against seven measured activation energies of eliminations from silanes, halodisilanes and germanes in the gas, r²SCAN+rVV10 with zero-point terms was off by 0.18 eV on average (8%), and missed our mark on the changes between like reactions (0.28 eV off, or about 100% of their mean size). On those molecules ωB97M-V (7%) and CCSD(T) (5%) met our marks. The highest step of one atom's removal didn't predict the measured activation energies of eight whole etches of Si and SiO₂, and missed our mark. Three of those, all by halogens or their atoms, had a stage for which no path to a stable product was found, and the other five were off by 0.8 eV on average (about 80%). These checks, and any counts of repeated searches, are from calculations in our DFT code, another code. The quickest 26 of 28 steps that were searched afresh in both codes had the same sort of outcome, though in one a search found only a part of the path. Their r²SCAN+rVV10 barriers and other energies differed by a mean 0.018 eV (under 2%), and by at most 0.05 eV but for two reaction energies (0.13 and 0.28 eV), whose searches probably found different products. The other 2 weren't compared. RPBE has no dispersion term, so can put a state that dispersion binds, as it does a large adsorbed molecule, far too high. The methods' agreement is therefore also counted without it. A value “on a cluster” is a hybrid's on the slab, corrected to the named method on a cluster that is cut from it, and so isn't independent of that hybrid's."], "members": [{"member": "HCl", "note": "Its own record lists a doubt.", "r²SCAN+rVV10": 1.65, "CCSD(T) on a cluster": 2.13, "HSE06-D3(BJ)": 1.82, "rev-vdW-DF2": 1.59, "RPBE": 2.22, "ωB97M-V on a cluster": 2.01}, {"member": "H₂O", "note": "Its own record lists a doubt.", "r²SCAN+rVV10": 1.13, "CCSD(T) on a cluster": 1.5, "HSE06-D3(BJ)": 1.34, "rev-vdW-DF2": 1.19, "RPBE": 1.8, "ωB97M-V on a cluster": 1.36}], "agreement": {"margin": 0.03, "all methods but CCSD(T) on a cluster and RPBE and ωB97M-V on a cluster": {"on_each_member's_sign": {"agree": 2, "disagree": 0}, "on_each_pair's_order": {"agree": 1, "disagree": 0}}, "all methods": {"on_each_member's_sign": {"agree": 2, "disagree": 0}, "on_each_pair's_order": {"agree": 1, "disagree": 0}}, "HSE06-D3(BJ) against r²SCAN+rVV10": {"on_each_member's_sign": {"agree": 2, "disagree": 0}, "on_each_pair's_order": {"agree": 1, "disagree": 0}, "mean_difference": 0.19, "mean_absolute_difference_as_percent_of_the_mean_size": 13.7, "mean_absolute_difference_in_changes_between_members_as_percent_of_their_mean_size": 7.7}, "rev-vdW-DF2 against r²SCAN+rVV10": {"on_each_member's_sign": {"agree": 2, "disagree": 0}, "on_each_pair's_order": {"agree": 1, "disagree": 0}, "mean_difference": 0.0, "mean_absolute_difference_as_percent_of_the_mean_size": 4.3, "mean_absolute_difference_in_changes_between_members_as_percent_of_their_mean_size": 23.1}, "CCSD(T) on a cluster against r²SCAN+rVV10": {"on_each_member's_sign": {"agree": 2, "disagree": 0}, "on_each_pair's_order": {"agree": 1, "disagree": 0}, "mean_difference": 0.425, "mean_absolute_difference_as_percent_of_the_mean_size": 30.6, "mean_absolute_difference_in_changes_between_members_as_percent_of_their_mean_size": 21.2}, "RPBE against r²SCAN+rVV10": {"on_each_member's_sign": {"agree": 2, "disagree": 0}, "on_each_pair's_order": {"agree": 1, "disagree": 0}, "mean_difference": 0.62, "mean_absolute_difference_as_percent_of_the_mean_size": 44.6, "mean_absolute_difference_in_changes_between_members_as_percent_of_their_mean_size": 19.2}, "ωB97M-V on a cluster against r²SCAN+rVV10": {"on_each_member's_sign": {"agree": 2, "disagree": 0}, "on_each_pair's_order": {"agree": 1, "disagree": 0}, "mean_difference": 0.295, "mean_absolute_difference_as_percent_of_the_mean_size": 21.2, "mean_absolute_difference_in_changes_between_members_as_percent_of_their_mean_size": 25.0}}}, {"quantity": "the adsorption energy, in eV", "methods_and_checks": ["Plane-wave PAW DFT on slabs in VASP 6.6.1, with no zero-point terms. A learned potential proposed the structures, r²SCAN+rVV10 converged them, and any other method is a single point on those. Where 17 saddles from the same search were set against experiments, mostly for small molecules on silicon and metals, r²SCAN+rVV10's energy from the gas was off by 0.38 eV on average (70% of their mean size), and too low in 16. Against seven measured activation energies of eliminations from silanes, halodisilanes and germanes in the gas, r²SCAN+rVV10 with zero-point terms was off by 0.18 eV on average (8%), and missed our mark on the changes between like reactions (0.28 eV off, or about 100% of their mean size). On those molecules ωB97M-V (7%) and CCSD(T) (5%) met our marks. The highest step of one atom's removal didn't predict the measured activation energies of eight whole etches of Si and SiO₂, and missed our mark. Three of those, all by halogens or their atoms, had a stage for which no path to a stable product was found, and the other five were off by 0.8 eV on average (about 80%). These checks, and any counts of repeated searches, are from calculations in our DFT code, another code. The quickest 26 of 28 steps that were searched afresh in both codes had the same sort of outcome, though in one a search found only a part of the path. Their r²SCAN+rVV10 barriers and other energies differed by a mean 0.018 eV (under 2%), and by at most 0.05 eV but for two reaction energies (0.13 and 0.28 eV), whose searches probably found different products. The other 2 weren't compared. RPBE has no dispersion term, so can put a state that dispersion binds, as it does a large adsorbed molecule, far too high. The methods' agreement is therefore also counted without it. A value “on a cluster” is a hybrid's on the slab, corrected to the named method on a cluster that is cut from it, and so isn't independent of that hybrid's."], "members": [{"member": "HCl", "note": "Its own record lists a doubt.", "r²SCAN+rVV10": -0.11, "CCSD(T) on a cluster": -0.1, "HSE06-D3(BJ)": -0.11, "rev-vdW-DF2": -0.1, "RPBE": 0.09, "ωB97M-V on a cluster": -0.1}, {"member": "H₂O", "note": "Its own record lists a doubt.", "r²SCAN+rVV10": -0.29, "CCSD(T) on a cluster": -0.19, "HSE06-D3(BJ)": -0.18, "rev-vdW-DF2": -0.22, "RPBE": 0.26, "ωB97M-V on a cluster": -0.23}], "agreement": {"margin": 0.03, "all methods but CCSD(T) on a cluster and RPBE and ωB97M-V on a cluster": {"on_each_member's_sign": {"agree": 2, "disagree": 0}, "on_each_pair's_order": {"agree": 1, "disagree": 0}}, "all methods": {"on_each_member's_sign": {"agree": 0, "disagree": 2}, "on_each_pair's_order": {"agree": 0, "disagree": 1}}, "HSE06-D3(BJ) against r²SCAN+rVV10": {"on_each_member's_sign": {"agree": 2, "disagree": 0}, "on_each_pair's_order": {"agree": 1, "disagree": 0}, "mean_difference": 0.055, "mean_absolute_difference_as_percent_of_the_mean_size": 27.5, "mean_absolute_difference_in_changes_between_members_as_percent_of_their_mean_size": 61.1}, "rev-vdW-DF2 against r²SCAN+rVV10": {"on_each_member's_sign": {"agree": 2, "disagree": 0}, "on_each_pair's_order": {"agree": 1, "disagree": 0}, "mean_difference": 0.04, "mean_absolute_difference_as_percent_of_the_mean_size": 20.0, "mean_absolute_difference_in_changes_between_members_as_percent_of_their_mean_size": 33.3}, "CCSD(T) on a cluster against r²SCAN+rVV10": {"on_each_member's_sign": {"agree": 2, "disagree": 0}, "on_each_pair's_order": {"agree": 1, "disagree": 0}, "mean_difference": 0.055, "mean_absolute_difference_as_percent_of_the_mean_size": 27.5, "mean_absolute_difference_in_changes_between_members_as_percent_of_their_mean_size": 50.0}, "RPBE against r²SCAN+rVV10": {"on_each_member's_sign": {"agree": 0, "disagree": 2}, "on_each_pair's_order": {"agree": 0, "disagree": 1}, "mean_difference": 0.375, "mean_absolute_difference_as_percent_of_the_mean_size": 187.5, "mean_absolute_difference_in_changes_between_members_as_percent_of_their_mean_size": 194.4}, "ωB97M-V on a cluster against r²SCAN+rVV10": {"on_each_member's_sign": {"agree": 2, "disagree": 0}, "on_each_pair's_order": {"agree": 1, "disagree": 0}, "mean_difference": 0.035, "mean_absolute_difference_as_percent_of_the_mean_size": 17.5, "mean_absolute_difference_in_changes_between_members_as_percent_of_their_mean_size": 27.8}}}, {"quantity": "the reaction energy, in eV", "methods_and_checks": ["Plane-wave PAW DFT on slabs in VASP 6.6.1, with no zero-point terms. A learned potential proposed the structures, r²SCAN+rVV10 converged them, and any other method is a single point on those. Where 17 saddles from the same search were set against experiments, mostly for small molecules on silicon and metals, r²SCAN+rVV10's energy from the gas was off by 0.38 eV on average (70% of their mean size), and too low in 16. Against seven measured activation energies of eliminations from silanes, halodisilanes and germanes in the gas, r²SCAN+rVV10 with zero-point terms was off by 0.18 eV on average (8%), and missed our mark on the changes between like reactions (0.28 eV off, or about 100% of their mean size). On those molecules ωB97M-V (7%) and CCSD(T) (5%) met our marks. The highest step of one atom's removal didn't predict the measured activation energies of eight whole etches of Si and SiO₂, and missed our mark. Three of those, all by halogens or their atoms, had a stage for which no path to a stable product was found, and the other five were off by 0.8 eV on average (about 80%). These checks, and any counts of repeated searches, are from calculations in our DFT code, another code. The quickest 26 of 28 steps that were searched afresh in both codes had the same sort of outcome, though in one a search found only a part of the path. Their r²SCAN+rVV10 barriers and other energies differed by a mean 0.018 eV (under 2%), and by at most 0.05 eV but for two reaction energies (0.13 and 0.28 eV), whose searches probably found different products. The other 2 weren't compared. RPBE has no dispersion term, so can put a state that dispersion binds, as it does a large adsorbed molecule, far too high. The methods' agreement is therefore also counted without it. A value “on a cluster” is a hybrid's on the slab, corrected to the named method on a cluster that is cut from it, and so isn't independent of that hybrid's."], "members": [{"member": "HCl", "note": "Its own record lists a doubt.", "r²SCAN+rVV10": -0.18, "CCSD(T) on a cluster": -0.03, "HSE06-D3(BJ)": -0.05, "rev-vdW-DF2": -0.09, "RPBE": 0.59, "ωB97M-V on a cluster": -0.16}, {"member": "H₂O", "note": "Its own record lists a doubt.", "r²SCAN+rVV10": -0.36, "CCSD(T) on a cluster": -0.24, "HSE06-D3(BJ)": -0.16, "rev-vdW-DF2": -0.23, "RPBE": 0.37, "ωB97M-V on a cluster": -0.35}], "agreement": {"margin": 0.03, "all methods but CCSD(T) on a cluster and RPBE and ωB97M-V on a cluster": {"on_each_member's_sign": {"agree": 2, "disagree": 0}, "on_each_pair's_order": {"agree": 1, "disagree": 0}}, "all methods": {"on_each_member's_sign": {"agree": 0, "disagree": 2}, "on_each_pair's_order": {"agree": 1, "disagree": 0}}, "HSE06-D3(BJ) against r²SCAN+rVV10": {"on_each_member's_sign": {"agree": 2, "disagree": 0}, "on_each_pair's_order": {"agree": 1, "disagree": 0}, "mean_difference": 0.165, "mean_absolute_difference_as_percent_of_the_mean_size": 61.1, "mean_absolute_difference_in_changes_between_members_as_percent_of_their_mean_size": 38.9}, "rev-vdW-DF2 against r²SCAN+rVV10": {"on_each_member's_sign": {"agree": 2, "disagree": 0}, "on_each_pair's_order": {"agree": 1, "disagree": 0}, "mean_difference": 0.11, "mean_absolute_difference_as_percent_of_the_mean_size": 40.7, "mean_absolute_difference_in_changes_between_members_as_percent_of_their_mean_size": 22.2}, "CCSD(T) on a cluster against r²SCAN+rVV10": {"on_each_member's_sign": {"agree": 1, "disagree": 0, "too_close_to_tell": 1}, "on_each_pair's_order": {"agree": 1, "disagree": 0}, "mean_difference": 0.135, "mean_absolute_difference_as_percent_of_the_mean_size": 50.0, "mean_absolute_difference_in_changes_between_members_as_percent_of_their_mean_size": 16.7}, "RPBE against r²SCAN+rVV10": {"on_each_member's_sign": {"agree": 0, "disagree": 2}, "on_each_pair's_order": {"agree": 1, "disagree": 0}, "mean_difference": 0.75, "mean_absolute_difference_as_percent_of_the_mean_size": 277.8, "mean_absolute_difference_in_changes_between_members_as_percent_of_their_mean_size": 22.2}, "ωB97M-V on a cluster against r²SCAN+rVV10": {"on_each_member's_sign": {"agree": 2, "disagree": 0}, "on_each_pair's_order": {"agree": 1, "disagree": 0}, "mean_difference": 0.015, "mean_absolute_difference_as_percent_of_the_mean_size": 5.6, "mean_absolute_difference_in_changes_between_members_as_percent_of_their_mean_size": 5.6}}}]}